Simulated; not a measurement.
{"series": "Sb on Al's site in different crystals, at a charge of −2, as a scatterer of heat", "what_changes": "the host, in order of its own conductivity", "about": "These values are gathered from the members' own records, and the series may have further members that aren't given here. A pair of members is compared in the methods that have both. The methods disagree on it if two put it in opposite orders, each by more than any stated margin, and it's otherwise too close to tell if one is within that margin. Signs are counted likewise. A percentage is null where the mean size is within the margin. Agreement between methods doesn't show that they're right.", "quantities": [{"quantity": "the thermal resistivity that 1e20 defects per cm³ add at 300 K, in m K/kW", "methods_and_checks": ["Each value is from VASP's force constants in that method, our T-matrix for one defect, and phono3py's Boltzmann equation, with our own sum over the three lowest branches. HSE06 and PBEsol take part of their force constants from r²SCAN, so the three aren't independent. Scattering by free carriers is left out, and for dopants that give them the measured added resistivity is typically four times r²SCAN's. For other impurities r²SCAN's is typically off by a factor of 1.6, either way. Both missed our pass mark of 1.5. Defects nearly always lower the conductivity, so the tally of signs says little here."], "members": [{"member": "Al2O3", "note": "In r²SCAN the guest has moved 0.8 Å off the site of the Al that it replaces, so it isn't a plain substitution.", "r²SCAN": 16.8, "HSE06": 17.4, "PBEsol": 17.1}, {"member": "AlN", "r²SCAN": 9.68, "HSE06": 9.76, "PBEsol": 10.6}], "agreement": {"all methods": {"on_each_member's_sign": {"agree": 2, "disagree": 0}, "on_each_pair's_order": {"agree": 1, "disagree": 0}}, "HSE06 against r²SCAN": {"on_each_member's_sign": {"agree": 2, "disagree": 0}, "on_each_pair's_order": {"agree": 1, "disagree": 0}, "mean_difference": 0.34, "mean_absolute_difference_as_percent_of_the_mean_size": 2.6, "mean_absolute_difference_in_changes_between_members_as_percent_of_their_mean_size": 7.3}, "PBEsol against r²SCAN": {"on_each_member's_sign": {"agree": 2, "disagree": 0}, "on_each_pair's_order": {"agree": 1, "disagree": 0}, "mean_difference": 0.61, "mean_absolute_difference_as_percent_of_the_mean_size": 4.6, "mean_absolute_difference_in_changes_between_members_as_percent_of_their_mean_size": 8.7}}}, {"quantity": "the fall in the conductivity, as a mean over directions, at 300 K with 1e20 defects per cm³, in per cent", "methods_and_checks": ["Each value is from VASP's force constants in that method, our T-matrix for one defect, and phono3py's Boltzmann equation, with our own sum over the three lowest branches. HSE06 and PBEsol take part of their force constants from r²SCAN, so the three aren't independent. Scattering by free carriers is left out, and for dopants that give them the measured added resistivity is typically four times r²SCAN's. For other impurities r²SCAN's is typically off by a factor of 1.6, either way. Both missed our pass mark of 1.5. Defects nearly always lower the conductivity, so the tally of signs says little here."], "members": [{"member": "Al2O3", "note": "In r²SCAN the guest has moved 0.8 Å off the site of the Al that it replaces, so it isn't a plain substitution.", "r²SCAN": 39.5, "HSE06": 39.0, "PBEsol": 38.1}, {"member": "AlN", "r²SCAN": 76.6, "HSE06": 76.5, "PBEsol": 76.6}], "agreement": {"margin": 1.0, "all methods": {"on_each_member's_sign": {"agree": 2, "disagree": 0}, "on_each_pair's_order": {"agree": 1, "disagree": 0}}, "HSE06 against r²SCAN": {"on_each_member's_sign": {"agree": 2, "disagree": 0}, "on_each_pair's_order": {"agree": 1, "disagree": 0}, "mean_difference": -0.3, "mean_absolute_difference_as_percent_of_the_mean_size": 0.5, "mean_absolute_difference_in_changes_between_members_as_percent_of_their_mean_size": 1.1}, "PBEsol against r²SCAN": {"on_each_member's_sign": {"agree": 2, "disagree": 0}, "on_each_pair's_order": {"agree": 1, "disagree": 0}, "mean_difference": -0.7, "mean_absolute_difference_as_percent_of_the_mean_size": 1.2, "mean_absolute_difference_in_changes_between_members_as_percent_of_their_mean_size": 3.8}}}, {"quantity": "the guest's mean stiffness against being moved alone, as a change in per cent from that of the atom that it replaces", "methods_and_checks": ["Each value is from VASP's force constants in that method, our T-matrix for one defect, and phono3py's Boltzmann equation, with our own sum over the three lowest branches. HSE06 and PBEsol take part of their force constants from r²SCAN, so the three aren't independent. Scattering by free carriers is left out, and for dopants that give them the measured added resistivity is typically four times r²SCAN's. For other impurities r²SCAN's is typically off by a factor of 1.6, either way. Both missed our pass mark of 1.5."], "members": [{"member": "Al2O3", "note": "In r²SCAN the guest has moved 0.8 Å off the site of the Al that it replaces, so it isn't a plain substitution.", "r²SCAN": 10.0, "HSE06": 11.0, "PBEsol": 7.0}, {"member": "AlN", "r²SCAN": -32.0, "HSE06": -29.0, "PBEsol": -33.0}], "agreement": {"margin": 2.0, "all methods": {"on_each_member's_sign": {"agree": 2, "disagree": 0}, "on_each_pair's_order": {"agree": 1, "disagree": 0}}, "HSE06 against r²SCAN": {"on_each_member's_sign": {"agree": 2, "disagree": 0}, "on_each_pair's_order": {"agree": 1, "disagree": 0}, "mean_difference": 2.0, "mean_absolute_difference_as_percent_of_the_mean_size": 9.5, "mean_absolute_difference_in_changes_between_members_as_percent_of_their_mean_size": 4.8}, "PBEsol against r²SCAN": {"on_each_member's_sign": {"agree": 2, "disagree": 0}, "on_each_pair's_order": {"agree": 1, "disagree": 0}, "mean_difference": -2.0, "mean_absolute_difference_as_percent_of_the_mean_size": 9.5, "mean_absolute_difference_in_changes_between_members_as_percent_of_their_mean_size": 4.8}}}]}